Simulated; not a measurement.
{"material": "amorphous Al₇₈Si₁₆B₆ oxynitride with 35% N", "family": "silicate glasses and oxynitrides", "design": {"base": "Al", "second": "Si", "second_percent": 16, "third": "B", "third_percent": 6, "fourth": null, "fourth_percent": 0, "nitrogen": 35}, "nominal_atomic_percent": {"Al": 33.27, "B": 2.56, "N": 20.07, "O": 37.28, "Si": 6.82}, "method": "One cell of this glass, which learned potentials quenched from the melt and DFT then relaxed. One cell's values scatter about the glass's. Springs kept the hot anions from pairing. So fast a quench leaves more disorder than a real glass has, and the composition may really crystallise or unmix. VASP then calculated the cells in r²SCAN+rVV10 at one k-point, without spin. A cell counts as relaxed if no force is over 0.15 eV/Å. A learned potential proposes how the ions follow a strain or a field, and directions in which it slides are pinned. That can leave one cell's modulus a fifth too high. The moduli are Voigt's averages, an upper bound. Neighbours are counted within 1.32 times the cation's usual distance to its three nearest anions, and their means are over the cations. The mean bond length averages each kind of bond's median. The formation energy is from the elements' crystals and molecules, whose runs had their own cutoff and k-meshes, with no correction. The electrons' responses are plain r²SCAN's. The spectrum is of independent electrons on a finer mesh, with the empty bands raised by HSE06's shift. Tauc's line is fitted where α is 30,000 to 200,000 per cm, and no gap is given where it ends well below the cells' lowest transitions. The index is at 633 nm, from ε∞ in a finite field, with that spectrum's dispersion.", "check_against_measurements": {"summary": "Against measurements on dense films and bulk glasses of oxides and oxynitrides, this method's mean error, and its root-mean-square error in a change, were: density 1% low and 5% (45 cases); Young's modulus 18% low and 21% (29 cases); index 1% high and 3% (34 cases); dielectric constant κ 3% low and 37% (76 cases); Tauc gap 13% low and 23% (31 cases, and 1 with no value). Over amorphous materials of all sorts, they were 1% high and 2% for 50 bond lengths, and 1% high and 13% for 53 coordination numbers. No formation energy or thermal conductivity was compared.", "properties": {"density": {"bar": "met", "least_change_taken_as_resolved": "12%"}, "Young's modulus": {"bar": "missed, with an error in a change of 21% (23% among films), against a bar of 11% and 64% for predicting no change", "least_change_taken_as_resolved": "26%"}, "refractive index": {"bar": "missed, with an error in a change of 4.1% among films, against a bar of 3.5% and 19% for predicting no change", "least_change_taken_as_resolved": "7%"}, "dielectric constant κ": {"bar": "missed, with an error in a change of 37% (45% among films), against a bar of 15% and 90% for predicting no change", "least_change_taken_as_resolved": "45%"}, "Tauc gap": {"bar": "missed, with an error in a change of 23%, against a bar of 9% and 39% for predicting no change", "least_change_taken_as_resolved": "26%"}, "mean bond length": {"bar": "missed, with an error in a change of 2.7% among films, against a bar of 2% and 22% for predicting no change", "least_change_taken_as_resolved": "4%"}, "mean coordination number": {"bar": "missed, with an error in a change of 13% (15% among films), against a bar of 10% and 69% for predicting no change", "least_change_taken_as_resolved": "17%"}}}, "atoms_in_the_cell": {"Al": 34, "B": 3, "N": 21, "O": 38, "Si": 7}, "density_g_per_cm3": 3.092, "youngs_modulus_gpa": 172.117, "mean_coordination": 4.318, "mean_bond_length_angstrom": 1.803, "formation_energy_ev_per_atom": -2.41, "static_dielectric_constant": 9.019, "refractive_index": 1.816, "tauc_gap_ev": 4.934, "bulk_modulus_gpa": 130.275, "shear_modulus_gpa": 67.243, "electronic_dielectric_constant": 3.227, "hse06_gap_between_levels_at_gamma_ev": 4.647, "failures": [], "structure_from_the_learned_potential": {"cubic_cell_side_angstrom": 10.335, "positions_angstrom": {"Al": [[1.73, 7.756, 6.007], [7.654, 10.085, 2.635], [9.359, 8.527, 0.722], [2.713, 9.65, 4.035], [4.44, 6.218, 0.481], [8.365, 5.162, 3.214], [6.208, 6.142, 6.451], [4.932, 9.011, 5.576], [5.2, 9.18, 0.718], [5.658, 4.514, 4.045], [10.12, 9.718, 4.265], [0.386, 4.09, 2.019], [9.218, 2.199, 3.515], [7.615, 0.412, 5.558], [7.922, 3.551, 6.079], [6.119, 10.052, 8.171], [9.389, 4.91, 10.179], [4.857, 7.266, 3.083], [7.9, 7.707, 4.702], [0.597, 6.843, 3.74], [0.548, 7.487, 9.05], [1.985, 1.994, 3.938], [4.53, 1.658, 10.161], [10.32, 1.578, 5.946], [3.314, 6.184, 8.117], [7.019, 2.657, 9.763], [8.883, 6.081, 7.323], [6.372, 5.341, 9.324], [1.454, 1.306, 8.876], [9.446, 9.025, 7.221], [1.562, 6.149, 0.678], [0.375, 4.438, 5.392], [7.547, 7.794, 9.278], [2.343, 0.699, 0.961]], "B": [[6.97, 6.764, 1.456], [3.294, 9.939, 7.143], [6.044, 2.144, 7.656]], "N": [[5.763, 1.352, 8.857], [5.8, 0.318, 5.374], [2.769, 2.245, 10.136], [2.881, 4.314, 8.335], [1.437, 5.809, 2.51], [0.832, 4.371, 0.153], [8.593, 2.025, 5.276], [0.8, 0.462, 0.002], [7.194, 6.406, 8.038], [7.932, 10.238, 7.427], [3.243, 4.934, 0.858], [1.188, 8.516, 4.203], [8.526, 1.526, 9.924], [7.919, 7.41, 0.693], [7.052, 5.0, 5.199], [8.254, 9.476, 4.289], [4.96, 2.554, 6.73], [5.277, 2.696, 3.854], [4.256, 5.538, 3.417], [7.434, 2.581, 7.623], [9.229, 10.015, 1.72]], "O": [[9.982, 2.337, 1.829], [10.229, 1.672, 7.806], [2.887, 9.432, 5.911], [9.112, 6.717, 3.745], [3.149, 7.108, 6.704], [3.278, 1.263, 4.87], [1.191, 2.881, 5.518], [9.369, 4.553, 6.547], [2.176, 6.804, 9.4], [9.819, 6.036, 8.82], [0.994, 6.067, 5.319], [6.142, 5.821, 0.792], [9.771, 4.003, 3.792], [6.968, 4.107, 2.704], [2.402, 0.533, 2.705], [9.204, 5.037, 1.615], [6.133, 9.711, 2.017], [0.333, 1.132, 4.03], [4.775, 6.389, 9.141], [4.6, 9.456, 7.398], [10.229, 10.138, 6.042], [6.164, 7.668, 5.49], [0.723, 8.176, 7.445], [7.798, 4.274, 9.789], [4.785, 5.204, 6.826], [0.46, 7.567, 0.55], [3.957, 0.061, 0.418], [5.831, 2.397, 0.969], [2.14, 3.423, 2.896], [5.434, 3.838, 9.017], [6.67, 6.943, 2.839], [9.201, 8.583, 9.084], [4.357, 7.722, 1.382], [6.192, 8.936, 9.531], [7.621, 1.59, 2.78], [4.184, 8.631, 3.96], [8.829, 7.564, 6.296], [2.566, 0.411, 7.897]], "Si": [[2.912, 4.91, 2.594], [8.59, 1.361, 8.237], [4.843, 1.699, 5.182], [6.338, 2.584, 2.544], [9.707, 1.017, 0.746], [4.386, 3.877, 7.672], [2.424, 3.917, 9.96]]}}, "structure_relaxed_by_dft": {"cubic_cell_side_angstrom": 10.323, "positions_angstrom": {"Al": [[1.736, 7.748, 5.986], [7.648, 10.075, 2.633], [9.367, 8.527, 0.717], [2.723, 9.658, 4.033], [4.429, 6.223, 0.471], [8.348, 5.152, 3.224], [6.201, 6.132, 6.441], [4.907, 8.98, 5.587], [5.189, 9.174, 0.722], [5.648, 4.501, 4.048], [10.114, 9.706, 4.255], [0.377, 4.085, 2.018], [9.206, 2.198, 3.509], [7.598, 0.407, 5.555], [7.922, 3.546, 6.074], [6.114, 10.032, 8.177], [9.368, 4.922, 10.18], [4.858, 7.257, 3.087], [7.892, 7.701, 4.698], [0.59, 6.838, 3.736], [0.56, 7.488, 9.035], [1.978, 1.984, 3.914], [4.516, 1.658, 10.141], [10.32, 1.575, 5.935], [3.32, 6.188, 8.09], [7.0, 2.655, 9.752], [8.884, 6.077, 7.315], [6.357, 5.329, 9.31], [1.444, 1.301, 8.858], [9.443, 9.015, 7.213], [1.566, 6.147, 0.677], [0.385, 4.433, 5.39], [7.547, 7.78, 9.271], [2.332, 0.689, 0.947]], "B": [[6.976, 6.756, 1.45], [3.291, 9.911, 7.158], [6.032, 2.153, 7.656]], "N": [[5.752, 1.348, 8.848], [5.782, 0.306, 5.396], [2.759, 2.245, 10.114], [2.863, 4.323, 8.32], [1.432, 5.799, 2.511], [0.819, 4.374, 0.151], [8.583, 2.018, 5.271], [0.789, 0.458, 10.314], [7.186, 6.397, 8.026], [7.921, 10.225, 7.424], [3.238, 4.932, 0.854], [1.197, 8.509, 4.198], [8.509, 1.529, 9.914], [7.937, 7.393, 0.694], [7.054, 4.99, 5.189], [8.245, 9.468, 4.289], [4.94, 2.552, 6.724], [5.261, 2.685, 3.853], [4.25, 5.532, 3.425], [7.425, 2.583, 7.611], [9.226, 10.007, 1.728]], "O": [[9.971, 2.337, 1.831], [10.218, 1.679, 7.796], [2.899, 9.424, 5.91], [9.101, 6.706, 3.752], [3.171, 7.113, 6.669], [3.27, 1.24, 4.843], [1.2, 2.876, 5.502], [9.367, 4.55, 6.543], [2.181, 6.796, 9.377], [9.807, 6.042, 8.815], [1.006, 6.063, 5.314], [6.133, 5.827, 0.78], [9.762, 3.999, 3.797], [6.95, 4.103, 2.708], [2.392, 0.526, 2.689], [9.181, 5.027, 1.626], [6.124, 9.716, 2.017], [0.33, 1.129, 4.024], [4.769, 6.381, 9.122], [4.597, 9.418, 7.418], [10.218, 10.127, 6.034], [6.161, 7.655, 5.482], [0.734, 8.163, 7.425], [7.783, 4.27, 9.777], [4.775, 5.203, 6.818], [0.482, 7.573, 0.547], [3.949, 0.058, 0.41], [5.811, 2.397, 0.966], [2.136, 3.416, 2.882], [5.421, 3.827, 8.996], [6.668, 6.938, 2.839], [9.204, 8.578, 9.076], [4.356, 7.716, 1.384], [6.191, 8.915, 9.539], [7.61, 1.59, 2.773], [4.183, 8.621, 3.956], [8.822, 7.555, 6.288], [2.565, 0.406, 7.901]], "Si": [[2.91, 4.91, 2.595], [8.577, 1.36, 8.23], [4.831, 1.687, 5.183], [6.319, 2.576, 2.54], [9.694, 1.018, 0.745], [4.359, 3.872, 7.654], [2.406, 3.917, 9.943]]}}, "run_times": ["melt and quench on the learned potential PET-MAD-S 1.6 (with VASP's single points, to correct its pressure), 6 runs (101 to 103 atoms): 2,644 to 10,735 s each on 4 vCPUs (AMD EPYC, Intel Xeon).", "r²SCAN+rVV10 relaxation in VASP, 6 runs (101 to 103 atoms): 169 to 399 s each on 16 vCPUs (AMD EPYC, Intel Xeon).", "r²SCAN response to a field in VASP, 4 runs (101 to 103 atoms): 342 to 1,022 s each on 16 vCPUs (AMD EPYC, Intel Xeon).", "r²SCAN+rVV10 force constants in VASP, 4 runs (101 to 103 atoms): 384 to 441 s each on 16 vCPUs (AMD EPYC, Intel Xeon).", "r²SCAN+rVV10 elastic constants in VASP, 6 runs (101 to 103 atoms): 538 to 1,034 s each on 16 vCPUs (AMD EPYC, Intel Xeon).", "HSE06 levels in VASP, 4 runs (101 to 103 atoms): 72 to 126 s each on 16 vCPUs (AMD EPYC, Intel Xeon).", "r²SCAN optical spectrum in VASP, 4 runs (101 to 103 atoms): 273 to 388 s each on 16 vCPUs (AMD EPYC, Intel Xeon)."]}